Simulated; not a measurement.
{"formula": "TmBi2O4I", "space_group": "P4/mmm", "property": "quasiparticle band gap", "method": {"name": "G₀W₀ from r²SCAN, without phonons or spin–orbit coupling, but for the values that name the coupling", "program": "our DFT code", "known_error": "In our tests on nine simple compounds of Tl, Pb or Bi, G₀W₀ from r²SCAN was 0.3 eV too wide on average with spin–orbit coupling."}, "notes": ["The 4f electrons of Tm are held in the core, so this is the gap between the other bands, and any 4f level inside it is missed. There is no harder PAW file with that core, so every run has the usual one for Tm.", "Spin–orbit coupling on Bi and I can narrow the gap by tenths of an eV or more where their p or d states form a band edge, above all a degenerate one.", "Excitons absorb light below this gap: by some tens of meV in a covalent semiconductor, by up to several tenths of an eV in an oxide, and by 1 to 4 eV where molecular ions or separate groups, such as NO₂⁻ or VO₄³⁻, hold them.", "Our DFT code gives the quasiparticle levels, and our own scripts extrapolate them in plane waves and k-points and interpolate them onto a denser mesh of k-points.", "The remaining notes are on the crystal's structure and ground state.", "Tm is calculated as trivalent, with its 4f electrons held in the core, so their moment and levels are left out. Its PAW file is pslibrary's, regenerated with an added f projector that was set by agreement with VASP.", "Tm's empty 4f level may really lie below the conduction band, and narrow the gap.", "The ground state's values with spin–orbit coupling are our DFT code's without it, plus the changes that VASP finds in r²SCAN, since our DFT code can't add it with our PAW files that hold 4f electrons in the core."], "caution": "Some of these results are doubtful; see the notes after them.", "values": {"band_gap_eV": 2.77, "gap_type": "indirect", "valence_top_at": "X", "conduction_bottom_at": "Γ", "least_direct_gap_eV": 3.26, "least_direct_gap_at": "Γ", "numerical_error_eV": 0.06, "quasiparticle_weight_at_valence_top": 0.79, "quasiparticle_weight_at_conduction_bottom": 0.83, "gap_between_the_same_states_in_r²SCAN_eV": 1.8, "gap_between_the_same_states_with_bare_exchange_eV": 7.7}, "structure": {"cell": {"a": 3.879, "c": 9.663}, "sites": [["Tm", "1a", 0, 0, 0], ["Bi", "2h", 0.5, 0.5, 0.2527], ["O", "4i", 0, 0.5, 0.1383], ["I", "1b", 0, 0, 0.5]], "relaxed_in": "r²SCAN", "starting_structure": "a measured one from the Crystallography Open Database"}, "ground_state": {"method": "r²SCAN", "program": "our DFT code", "energy_above_hull_meV_per_atom": 0, "band_gap_eV": 1.8, "magnetic_order_without_4f_moments": "none"}, "notes_on_the_results": {"notes": ["On 64 k-points, with the screening and the empty bands cut off at 100 eV, G₀W₀'s gap is an unconverged 2.66 eV. Extrapolating the mesh, from 16 and 64 points, changes that by +0.03 eV. Extrapolating the basis, by runs with harder PAW files and cutoffs of up to 260 eV on a coarser mesh, and by a remainder that is fitted to higher cutoffs in small cells, changes it by +0.07 eV. The numerical error is about ±0.06 eV, mostly from the basis.", "The gap with spin–orbit coupling is G₀W₀'s, less the 0.36 eV that the coupling takes from the gap in VASP's r²SCAN on this structure. That is only an estimate, and may be too wide, since VASP's band edges weren't searched for. The least direct gap with it is estimated in the same way. The coupling can't be added in our DFT code, since our PAW files with 4f electrons in the core are only scalar-relativistic.", "The remaining notes are on the crystal's structure and ground state.", "The ground state's band edges weren't searched for again with spin–orbit coupling, so its gap with that may be too wide."]}, "run_times": {"this_property": ["Our DFT code, G₀W₀@r²SCAN quasiparticle energies with their ground state, 6 runs (8 atoms): from 8 s (4 k-points, 371 bands, 100 eV screening cutoff) to 48 s (4 k-points, 1,433 bands, 260 eV screening cutoff) on 4 vCPUs (Intel Xeon), summing to 2.2 min.", "Our DFT code, r²SCAN single point with band energies (8 atoms, 72 k-points, bands at 6 k-points): 7 s on 4 vCPUs (Intel Xeon).", "Together these used 9.3 vCPU-minutes."]}}